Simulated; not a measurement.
{"formula": "Ni6InAl", "space_group": "P4/mmm", "property": "optical response and colour of a metal", "method": {"name": "r²SCAN", "program": "dft", "known_error": "In our tests on 21 metals, its reflectance near 633 nm missed the measured one by 4 percentage points in the median, but by 19 to 28 in copper, TiN and AuAl₂, and in an earlier test by 38 in VN."}, "notes": ["The spectrum is that of independent particles, without local fields or spin–orbit coupling. The free electrons' damping isn't calculated, but taken as 0.1 eV. The transitions between bands are smeared by 0.1 eV, and their lifetimes, which would smooth peaks and dips, are left out.", "A reflectance is a flat surface's at normal incidence, and the colour is that of its mirror reflection in daylight. They and ε are means over polarisations. The film is free-standing and has that mean ε, and the sunlight is AM1.5G. The sphere is far smaller than the wavelength, and a value for a range is a mean over photon energy.", "These are the figures of the magnetic order that is given, and can change much with that order. The plasma energy and colour can be far off if the moments are false.", "The lowest plasmon is taken as the first energy at which ε₁ rises through zero with an ε₂ under 2, or under 5 if that zero is sharp. The strongest peak of energy loss can lie far higher. Over 8 eV ε₁ often grazes zero, so the plasmon can be many eV wide, and another zero could have counted. Its energy hasn't been tested against measurement.", "The remaining notes are on the crystal's structure and ground state.", "r²SCAN can give a metal moments that are too large, or that the real one lacks, and can choose the wrong order."], "structure": {"cell": {"a": 3.621, "c": 7.203}, "sites": [["Ni", "1a", 0, 0, 0], ["Ni", "1b", 0, 0, 0.5], ["Ni", "4i", 0, 0.5, 0.2657], ["In", "1c", 0.5, 0.5, 0], ["Al", "1d", 0.5, 0.5, 0.5]], "relaxed_in": "r²SCAN", "starting_structure": "a calculated one from the Alexandria database"}, "values": {"unscreened_plasma_energy_of_free_electrons_eV": 4.29, "least_unscreened_plasma_energy_over_polarisations_eV": 4.13, "polarisation_of_plasmon_and_onset": "none, as they are those of the mean ε", "lowest_plasmon_eV": 15.65, "interband_onset_eV": null, "reflectance_percent": {"450 nm": 58, "550 nm": 68, "633 nm": 67, "650 nm": 67}, "permittivity_at_633_nm": {"ε1": -12, "ε2": 22}, "interband_ε2": {"0.5 eV": 36, "0.75 eV": 61, "1 eV": 58, "1.25 eV": 50, "1.5 eV": 39, "2 eV": 21, "3 eV": 8.7, "5 eV": 7.8}, "plasmonic_quality_−ε1/ε2_at_633_nm": 0.53, "colour_CIELAB": {"L*": 85, "a*": -3, "b*": 8, "C*": 8}, "sunlight_absorbed_by_an_opaque_piece_percent": 34, "daylight_through_a_10_nm_film_percent": 23, "width_of_hyperbolic_range_eV": 0.0, "absorption_of_a_small_sphere_in_water_um2_per_um3": {"400 to 700 nm": 19, "700 to 1350 nm": 3.3}, "mean_interband_ε2_from_800_to_2500_nm": 51}, "ground_state": {"method": "r²SCAN", "program": "dft", "energy_above_hull_meV_per_atom": 41, "magnetic_order": "ferromagnetic"}, "notes_on_the_results": {"notes": ["The DFT code found the electrons' ground state again for the spectrum, with its own PAW datasets, at the structure that an earlier build had relaxed. The spectrum's ε₁ includes, at each photon energy, the part from the empty bands above those that are summed, and from the atoms' cores where their datasets allow that.", "The free electrons' plasma energy is 4.29 eV (4.4 across c and 4.1 along c). The mean ε₁ first rises through zero at 0.56 eV, but with an ε₂ of 50 that is too damped to count as a plasmon. The lowest zero that is sharp, or has little loss, is the plasmon at 15.65 eV.", "Up to 8 eV, the mean ε₂ of the transitions between bands has local peaks of 64 at 0.9 eV and 8.9 at 4.2 eV. It is already over 1 at 0.3 eV, the lowest energy that is looked at, so no onset is given. A clear window, in which it stays under 1 just above the plasmon, is looked for only where the plasmon lies under 5 eV.", "Between 0.5 and 5 eV, a small sphere of it in water absorbs with its most prominent peak at 3.46 eV, where its cross-section for each volume is 52 μm² per μm³ and ε is −1.6 + 6.4i. The sphere's plasmon needs ε₁ near −3.5 and a small ε₂.", "From 0.91 eV to 1.12 eV, ε₁ is negative for one polarisation and positive for another, and that is the widest of several such stretches. But to count as hyperbolic it has to be larger in size than ε₂ in both, and no such range is 0.05 eV wide. Within that stretch it comes nearest at 0.99 eV, where ε is −4.3 + 61i across c and 3.8 + 58i along c.", "ε₁ only grazes zero at the plasmon of 15.65 eV, so a small change in ε₁ would remove that crossing. At energies just above the plasmon it stays under 0.02, and it turns negative again at 16.04 eV. Its widest positive stretch after that is from 17.22 eV to the spectrum's end, at 24.00 eV."]}, "run_times": {"this_property": ["r²SCAN single point with independent-particle optics (8 atoms, 968 k-points, 65 empty bands, k·p interpolation between 484 of the k-points, spin-polarised): 2.4 min on 16 vCPUs (Intel Xeon)."]}}